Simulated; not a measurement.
{"formula": "CsSCN", "space_group": "Pnma", "property": "sound speeds, the Debye temperature, and rough estimates of the thermal conductivity", "method": {"name": "Christoffel's equation for sound, starting from the crystal as relaxed in rVV10", "program": "VASP 6.6.1", "run_in": "rVV10", "by_quantity": ["Debye temperature, longitudinal speed of sound, transverse speed of sound: rVV10, from the elastic constants"], "in_general": "The elastic constants, from strained cells in the ground state's own method, give the speeds and the Debye temperature. Cahill's model gives the conductivity of a glass, and Slack's formula a rough one for the crystal, with no scattering calculated and the anharmonicity guessed from Poisson's ratio. In our test on 51 measured crystals, with r²SCAN's elastic constants, Slack's was typically off by a factor of 2.6, either way. The ground state's own program gives the stresses. Our own scripts fit the elastic constants to them, and apply the published formulas."}, "caution": "Some of these results are doubtful; see the notes after them.", "values": {"longitudinal_sound_speed_of_a_polycrystal_in_km/s": 2.87, "shear_sound_speed_of_a_polycrystal_in_km/s": 1.36, "Debye_mean_of_the_sound_speeds_in_km/s": 1.47, "highest_sound_speed_in_any_direction_in_km/s": 3.41, "lowest_sound_speed_in_any_direction_in_km/s": 0.94, "acoustic_impedance_of_a_polycrystal_in_MRayl": 8.9, "Debye_temperature_from_the_elastic_constants_in_K": 149, "least_lattice_thermal_conductivity_at_300_K_by_Cahill's_model_in_W/(m_K)": 0.35, "lattice_thermal_conductivity_at_300_K_by_Slack's_formula_in_W/(m_K)": 0.2}, "structure": {"cell": {"a": 7.936, "b": 6.193, "c": 8.286}, "sites": [["Cs", "4c", 0.1732, 0.25, 0.1084], ["C", "4c", 0.167, 0.25, 0.5612], ["N", "4c", 0.2825, 0.25, 0.4698], ["S", "4c", 0.0118, 0.25, 0.6922]], "relaxed_in": "rVV10", "starting_structure": "a calculated one from the Materials Project"}, "notes_on_the_results": {"notes": ["Sound, from the elastic constants by VASP's rVV10: in a polycrystal 2.87 km/s lengthwise and 1.36 in shear, from a bulk modulus of 17.9 GPa, a shear modulus of 5.7 GPa and a density of 3.12 g/cm³. Its acoustic impedance is 8.9 MRayl.", "The three waves' speeds in km/s are 2.73, 1.76 and 1.11 along a; 3.14, 1.11 and 0.94 along b; 3.38, 1.76 and 0.94 along c. Over all directions they range from 0.94 to 3.41.", "Debye temperature: 149 K, from a mean speed of 1.47 km/s, which is over the single crystal's directions and weights the slowest waves most.", "Cahill's model gives 0.35 W/(m K) at 300 K for the conductivity that its lattice would have as a glass, which is roughly the least that it could have.", "Slack's formula gives 0.15 W/(m K) at 300 K, for 16 atoms in the primitive cell and a Grüneisen parameter of 2.18, which is only guessed from Poisson's ratio, 0.36. No scattering of phonons was calculated. That is under the value for a glass, so one of the two estimates has failed here."]}, "run_times": {"this_calculation": ["The learned potential PET-OMat, finite-difference Hessian to precondition DFT's relaxation, 7 runs (16 atoms): 9 to 13 s each on 4 vCPUs (Intel Xeon), summing to 85 s.", "VASP, rVV10 relaxation in a fixed cell for the elastic constants, 7 runs (16 atoms, 48 k-points): from 3.0 min (3 steps) to 7.4 min (6 steps) on 32 vCPUs, summing to 33 min.", "Together these used 18 vCPU-hours."]}}